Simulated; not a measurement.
{"title": "The residual resistivity of Ru (hcp) with Cu on sites of Ru, 6.2 for each 100 of all its sites", "composition, at.%": {"Ru": 93.8, "Cu": 6.2}, "the perfect crystal": "Ru (hcp), P6_3/mmc (194)", "series": ["The residual resistivity of Ru (hcp) with Cu on sites of Ru", "The residual resistivity of Ru (hcp) with defects, about 6 for each 100 of all the crystal's sites", "The residual resistivity of metals with Cu on sites of the host, about 6 for each 100 of all the crystal's sites"], "method": "The Kubo–Greenwood formula, summed by our own script on the levels and velocities of plane-wave PAW DFT in VASP 6.6.1, in r²SCAN, PBEsol and LDA, all on structures that PBEsol relaxed at 400 eV on 2×2×2 k-points. Each method has one self-consistent run on each cell, on 8 other inequivalent k-points, at 400 eV, with a Gaussian smearing of 0.1 eV and the PBE PAW datasets Cu and Ru. The runs have no spin, and no moments were tried. A periodic cell conducts perfectly by itself, so each one's conductivity, as a mean over directions, was summed with an added scattering rate η of 0.1 to 0.5 eV (a Lorentzian's half width), and fitted to 1/(ρ + aη) + cη. The result is the cells' mean ρ, and the extrapolation is our own. The atoms are at rest, so it leaves out phonons, as well as grain boundaries, surfaces, spin–orbit coupling and localisation beyond the cell.", "structures found by": "Three supercells of different shapes each had 192 Ru sites. In each, 12 random Ru atoms were replaced by Cu. Each cell was shaken and relaxed on the learned potential PET-MAD, and PBEsol then relaxed its atoms and its cell. The disorder is frozen in, and wasn't annealed. We didn't calculate whether the crystal would hold so much, or would hold it in this form, so a real film may instead have other defects, clusters or a second phase.", "our tests": "We compared about 680 of our results with about 3 defects for each 100 sites, in PBEsol, with the dilute limit by another method and program, which they needn't match exactly. In hosts with ample carriers, about 530 defects with no spin gave a median of 0.99 times that limit, with four fifths between 0.78 and 1.22 times, and all between 0.3 and 2.5. Another 70 weak scatterers, whose limit is under 5 µΩ·cm, gave 0.8 to 2.3 times, and 34 that were run with spin 0.2 to 1.9. In semimetals and other hosts with few carriers, 46 gave 0.1 to 3.3 times. That leaves out the cases that we call unresolved and ten whose guests lay in another place, and no larger amount was compared. The functionals share these errors, so their spread is no bound on them.", "lab check": "This method narrowly passed its lab check on crystals. r²SCAN (or PBEsol, for three with moments) was off by a factor of 1.32 on average, where our limit for passing is 1.35, against the measured residual resistivities of 21 crystals with 2 to 26% of vacancies or solutes. It gave 0.6 to 1.3 times the measured value, but 3.5 times for one nitride whose perfect crystal is unstable. It put in the right order all ten pairs that differ only in amount, and whose measured values differ by over 20%. None had interstitials or exchanged atoms, and none was of NiAl, TiN, Ru, Mo, Rh or Ir.", "results": {"r²SCAN": {"the residual resistivity, in µΩ·cm": 26.4, "the same from each cell alone, µΩ·cm": [23.9, 27.5, 27.8], "the same from η of 0.2 to 0.6 eV, µΩ·cm": 27.6, "the same for the perfect crystal, which should give zero, µΩ·cm": 0.3, "states at the Fermi level, per eV and atom": 0.8, "the perfect crystal's states there": 0.83}, "PBEsol": {"the residual resistivity, in µΩ·cm": 26.6, "the same from each cell alone, µΩ·cm": [24.4, 27.3, 28.0], "the same from η of 0.2 to 0.6 eV, µΩ·cm": 27.8, "the same for the perfect crystal, which should give zero, µΩ·cm": 0.3, "states at the Fermi level, per eV and atom": 0.83, "the perfect crystal's states there": 0.85}, "LDA": {"the residual resistivity, in µΩ·cm": 26.2, "the same from each cell alone, µΩ·cm": [23.8, 27.3, 27.7], "the same from η of 0.2 to 0.6 eV, µΩ·cm": 27.4, "the same for the perfect crystal, which should give zero, µΩ·cm": 0.3, "states at the Fermi level, per eV and atom": 0.83, "the perfect crystal's states there": 0.86}}, "the methods' range, as % of their mean": 2, "the resistivity over the number of defects for each 100 of all the sites, µΩ·cm": {"r²SCAN": 4.2, "PBEsol": 4.3, "LDA": 4.2}, "each element's rough share of the states at the Fermi level within the atoms' spheres, in r²SCAN, %": {"Ru": 97, "Cu": 3}, "the relaxed cells, in PBEsol": {"density, g/cm³": 12.5, "the perfect crystal's density, g/cm³": 12.7, "swelling over the perfect crystal with as many sites, % by volume (unsure by 0.5 points or more)": -0.6, "the largest principal strain of any cell against the perfect crystal, at equal volumes, % (unsure by up to 2 points)": 0.3, "rms move of the atoms from their sites, Å": 0.02, "shortest and typical distance from an atom of the first element to the nearest of the second, Å": {"Cu–Cu": [2.59, 3.55], "Cu–Ru": [2.59, 2.62], "Ru–Ru": [2.57, 2.6]}}, "the first cell": {"vectors, Å": [[5.355, -9.272, -8.476], [10.713, -0.003, 8.481], [-5.353, -9.275, 8.48]], "atoms, Å": [["Cu", 0.0, -12.37, 5.31], ["Cu", 5.36, -12.36, 1.05], ["Cu", 5.35, -10.84, -1.05], ["Cu", 4.01, -10.05, 9.53], ["Cu", 5.35, -6.17, -1.06], ["Cu", 9.38, -10.03, 1.06], ["Cu", 9.37, -8.5, -1.05], ["Cu", 2.68, -15.45, -1.06], ["Cu", 6.68, -3.86, 3.18], ["Cu", 1.33, -8.49, -1.06], ["Cu", 10.73, -6.21, 7.42], ["Cu", -1.34, -3.86, 3.18], ["Ru", 1.35, -14.69, 1.08], ["Ru", 2.68, -15.45, 3.17], ["Ru", 0.02, -12.37, 1.08], ["Ru", 1.34, -13.14, 3.16], ["Ru", 1.35, -13.15, 7.45], ["Ru", -1.34, -10.05, 5.29], ["Ru", -0.01, -10.82, 7.44], ["Ru", -2.66, -7.73, 5.27], ["Ru", -1.33, -8.51, 7.43], ["Ru", 2.68, -16.99, 1.09], ["Ru", 4.02, -17.79, 3.2], ["Ru", 4.01, -14.69, 5.32], ["Ru", 5.34, -15.45, 7.42], ["Ru", 2.68, -12.36, 1.05], ["Ru", 4.03, -13.14, 3.2], ["Ru", 2.68, -12.37, 5.29], ["Ru", 4.01, -13.14, 7.43], ["Ru", 1.34, -10.02, 1.08], ["Ru", 2.68, -10.83, 3.17], ["Ru", 1.35, -10.05, 5.29], ["Ru", 2.67, -10.84, 7.39], ["Ru", 1.33, -10.05, 9.56], ["Ru", 2.69, -10.81, 11.66], ["Ru", 0.0, -7.73, 1.1], ["Ru", 1.34, -8.49, 3.18], ["Ru", 0.0, -7.73, 5.31], ["Ru", 1.34, -8.51, 7.42], ["Ru", 0.0, -7.73, 9.53], ["Ru", 1.34, -8.5, 11.66], ["Ru", -1.33, -5.4, 5.31], ["Ru", 0.01, -6.19, 7.42], ["Ru", 4.01, -14.69, 1.08], ["Ru", 5.36, -15.45, 3.18], ["Ru", 2.68, -12.36, -3.14], ["Ru", 4.03, -13.13, -1.08], ["Ru", 6.7, -14.69, 5.3], ["Ru", 8.05, -15.46, 7.42], ["Ru", 6.68, -13.13, 3.21], ["Ru", 5.34, -12.36, 5.29], ["Ru", 6.69, -13.16, 7.42], ["Ru", 5.36, -12.37, 9.54], ["Ru", 6.68, -13.15, 11.67], ["Ru", 4.02, -10.05, -3.21], ["Ru", 4.04, -10.05, 1.1], ["Ru", 5.36, -10.83, 3.18], ["Ru", 4.02, -10.05, 5.31], ["Ru", 5.35, -10.82, 7.4], ["Ru", 5.35, -10.82, 11.68], ["Ru", 2.68, -7.71, -3.2], ["Ru", 4.03, -8.51, -1.06], ["Ru", 2.68, -7.75, 1.07], ["Ru", 4.03, -8.49, 3.18], ["Ru", 2.67, -7.74, 5.29], ["Ru", 4.02, -8.5, 7.41], ["Ru", 2.67, -7.71, 9.54], ["Ru", 4.01, -8.53, 11.68], ["Ru", 8.04, -17.0, 5.3], ["Ru", 9.35, -17.78, 7.42], ["Ru", 1.33, -5.42, 1.07], ["Ru", 2.68, -6.19, 3.18], ["Ru", 1.34, -5.41, 5.29], ["Ru", 2.65, -6.17, 7.42], ["Ru", 6.72, -14.68, 1.06], ["Ru", 8.04, -15.45, 3.19], ["Ru", 0.0, -3.09, 1.04], ["Ru", 1.36, -3.87, 3.17], ["Ru", 5.36, -12.37, -3.17], ["Ru", 6.7, -13.12, -1.08], ["Ru", 9.38, -14.68, 9.54], ["Ru", 0.0, -15.46, 3.2], ["Ru", 8.03, -12.37, 5.3], ["Ru", 9.39, -13.12, 7.41], ["Ru", 8.03, -12.37, 9.55], ["Ru", -1.32, -13.14, 3.16], ["Ru", 6.7, -10.06, 1.08], ["Ru", 8.04, -10.82, 3.21], ["Ru", 6.7, -10.05, 5.3], ["Ru", 8.04, -10.81, 7.43], ["Ru", 6.71, -10.04, 9.56], ["Ru", 8.04, -10.83, 11.67], ["Ru", 6.71, -10.05, 13.78], ["Ru", -2.67, -10.86, 7.41], ["Ru", 5.36, -7.73, -3.21], ["Ru", 6.67, -8.5, -1.05], ["Ru", 5.36, -7.72, 1.08], ["Ru", 6.7, -8.51, 3.19], ["Ru", 5.36, -7.73, 5.29], ["Ru", 6.71, -8.5, 7.42], ["Ru", 5.36, -7.72, 9.55], ["Ru", 6.71, -8.49, 11.65], ["Ru", 5.36, -7.73, 13.79], ["Ru", -4.01, -8.5, 7.41], ["Ru", 4.03, -5.42, -3.19], ["Ru", 4.03, -5.41, 1.09], ["Ru", 5.36, -6.18, 3.17], ["Ru", 4.02, -5.41, 5.31], ["Ru", 5.38, -6.18, 7.42], ["Ru", 4.02, -5.42, 9.53], ["Ru", 5.36, -6.18, 11.67], ["Ru", 9.37, -14.68, 5.3], ["Ru", 10.71, -15.46, 7.43], ["Ru", -2.68, -12.38, 5.29], ["Ru", 4.0, -3.87, -1.04], ["Ru", 2.67, -3.1, 1.07], ["Ru", 3.99, -3.86, 3.19], ["Ru", 2.68, -3.08, 5.31], ["Ru", 4.02, -3.86, 7.43], ["Ru", 8.04, -12.35, 1.06], ["Ru", 9.39, -13.13, 3.18], ["Ru", 1.34, -0.77, 1.06], ["Ru", 2.68, -1.55, 3.17], ["Ru", 6.68, -10.05, -3.2], ["Ru", 8.01, -10.79, -1.07], ["Ru", 0.0, -17.0, 1.07], ["Ru", 6.69, -8.52, -5.3], ["Ru", 10.72, -12.36, 5.31], ["Ru", 1.33, -13.14, -1.06], ["Ru", 10.71, -10.81, 3.21], ["Ru", 9.38, -10.05, 5.29], ["Ru", 10.74, -10.84, 7.43], ["Ru", 9.37, -10.06, 9.53], ["Ru", 0.01, -10.83, 3.17], ["Ru", 8.02, -7.72, -3.21], ["Ru", 8.02, -7.74, 1.1], ["Ru", 9.37, -8.5, 3.2], ["Ru", 8.03, -7.72, 5.3], ["Ru", 9.36, -8.51, 7.42], ["Ru", 8.04, -7.73, 9.54], ["Ru", -1.34, -8.5, 3.18], ["Ru", 1.33, -14.7, 5.28], ["Ru", 8.03, -6.21, -1.06], ["Ru", 6.72, -5.42, 1.07], ["Ru", 8.04, -6.18, 3.19], ["Ru", 6.7, -5.4, 5.33], ["Ru", 8.04, -6.18, 7.44], ["Ru", 6.68, -5.41, 9.54], ["Ru", 8.03, -6.18, 11.67], ["Ru", 12.06, -14.69, 5.28], ["Ru", 5.36, -3.09, 1.02], ["Ru", 5.36, -3.09, 5.31], ["Ru", 6.69, -3.85, 7.41], ["Ru", 10.69, -12.36, 1.07], ["Ru", 12.05, -13.14, 3.18], ["Ru", -1.32, -10.05, 9.54], ["Ru", 5.35, -1.55, 3.18], ["Ru", 9.37, -10.03, -3.18], ["Ru", 10.68, -10.81, -1.07], ["Ru", 12.06, -10.04, 5.28], ["Ru", 2.71, -10.8, -1.05], ["Ru", 10.71, -7.73, 1.08], ["Ru", 12.06, -8.52, 3.18], ["Ru", 10.72, -7.73, 5.27], ["Ru", 9.37, -5.42, 1.06], ["Ru", 10.71, -6.19, 3.19], ["Ru", 9.38, -5.41, 5.27], ["Ru", 9.37, -5.41, 9.53], ["Ru", 0.0, -6.18, 3.18], ["Ru", 2.67, -12.39, 9.54], ["Ru", 9.38, -3.86, 3.18], ["Ru", 8.02, -3.1, 5.32], ["Ru", 9.37, -3.86, 7.42], ["Ru", 8.05, -3.1, 9.54], ["Ru", 6.69, -0.78, 5.31], ["Ru", 8.04, -1.57, 7.42], ["Ru", 12.05, -10.05, 1.05], ["Ru", 13.38, -10.83, 3.19], ["Ru", 5.35, -17.0, 5.27], ["Ru", 12.06, -8.49, -1.06], ["Ru", 13.39, -7.73, 1.08], ["Ru", 4.01, -8.5, -5.3], ["Ru", 6.68, -14.7, 9.55], ["Ru", 13.39, -6.18, 3.18], ["Ru", 12.04, -5.42, 5.3], ["Ru", 2.69, -6.2, -1.04], ["Ru", 10.73, -3.09, 5.31], ["Ru", 1.34, -3.87, -1.06], ["Ru", 4.02, -10.05, 13.78], ["Ru", 10.73, -1.52, 7.43], ["Ru", 14.71, -10.05, 1.08], ["Ru", 5.36, -10.82, -5.29]]}, "run_times": ["relaxations with the learned potential PET-MAD, and not DFT, 4 runs (192 atoms): 25 to 53 s each on 4 vCPUs (AMD EPYC, Intel Xeon).", "PBEsol relaxation, in VASP, 4 runs (192 atoms): 1,174 to 2,895 s each on 32 vCPUs (AMD EPYC, Intel Xeon).", "r²SCAN single point with optical matrix elements, in VASP, 6 runs (192 atoms): 1,785 to 6,015 s each on 32 vCPUs (AMD EPYC, Intel Xeon).", "PBEsol single point with optical matrix elements, in VASP, 6 runs (192 atoms): 1,512 to 4,049 s each on 32 vCPUs (AMD EPYC).", "LDA single point with optical matrix elements, in VASP, 6 runs (192 atoms): 1,938 to 4,165 s each on 32 vCPUs (AMD EPYC, Intel Xeon)."]}